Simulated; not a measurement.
{"formula": "TiS2", "space_group": "P-3m1", "property": "point defect", "of": {"defect": "interstitial Ti"}, "method": {"name": "HSE06 supercell at one k-point, with the atoms held where r²SCAN+rVV10 left them after a search in PBEsol, and corrected for its size", "program": "VASP 6.6.1, with our DFT code for the band gap and the permittivities, and pydefect 0.10.1 for the correction", "known_error": "This sort of defect wasn't checked systematically, but donors' levels deeper than 0.1 eV were 0.3 eV from measured ones on average, and anion vacancies' 0.5 eV."}, "notes": ["Charges from +4 to +2 were calculated, in a supercell of 54 atoms whose images lie 10.2 Å apart. There, at one mean-value k-point, away from Γ, VASP relaxed ten defect structures with PBEsol, and then, with r²SCAN+rVV10, the best at each charge that the defect held. A relaxation stops, often at its first step in the second functional, once it is predicted to gain under 4 meV more in the first or 8 meV in the second, and that gain is counted. One that runs out of steps may have up to 50 meV left. The size correction (after Kumagai and Oba) uses a static permittivity of 9 to 163 by axis.", "Only the nearest neighbours are listed, so longer bonds may be left out.", "A shallow level's depth isn't the hybrid's own, since the model takes its mass and permittivity from the study in r²SCAN."], "caution": "The crystal's structure or ground state is in some doubt; see the notes after the results.", "values": {"host_band_gap_eV": 0.62, "stable_charges": [4, 3, 2, 1, 0], "further_charges_may_be_stable": true, "transition_levels": [{"charges": "+4/+3", "above_valence_band_eV": 0.59, "below_conduction_band_eV": 0.04, "kind": "shallow donor"}, {"charges": "+3/+2", "above_valence_band_eV": 0.6, "below_conduction_band_eV": 0.02, "kind": "shallow donor"}, {"charges": "+2/+1", "above_valence_band_eV": 0.62, "below_conduction_band_eV": 0.0, "kind": "shallow donor"}, {"charges": "+1/0", "above_valence_band_eV": 0.62, "below_conduction_band_eV": 0.0, "kind": "shallow donor"}]}, "structure": {"cell": {"a": 3.411, "c": 5.74}, "sites": [["Ti", "1a", 0, 0, 0], ["S", "2d", "1/3", "2/3", 0.2448]], "relaxed_in": "r²SCAN+rVV10", "starting_structure": "a measured one from the Crystallography Open Database"}, "ground_state": {"method": "r²SCAN+rVV10", "program": "our DFT code", "energy_above_hull_meV_per_atom": 0, "magnetic_order": "none"}, "notes_on_the_results": {"notes": ["VASP then ran HSE06 on two of the defect's structures and on the perfect cell, with the atoms held. Those are the states that were stable in r²SCAN or might become so, and the hybrid hasn't tested any other charge. The valence-band top is the perfect cell's highest level, moved by r²SCAN's step from its k-point to the true top, and the gap of 0.6 eV is HSE06's by our DFT code.", "As the Fermi level rises through the gap, the defect's charge goes from +4 to +3, then +2, then +1, then 0. (+4/+3) is shallow: no deeper state of its electron was found, and a hydrogen-like model with a calculated band mass of 0.6 free-electron masses binds it by roughly 0.035 eV. (+3/+2) is shallow: no deeper state of its electron was found, and a hydrogen-like model with a calculated band mass of 0.6 free-electron masses binds it by roughly 0.02 eV. (+2/+1) is shallow: no supercell had that charge, and a hydrogen-like model with a calculated band mass of 0.6 free-electron masses binds it by under 0.01 eV. (+1/0) is shallow: no supercell had that charge, and a hydrogen-like model with a calculated band mass of 0.6 free-electron masses binds it by under 0.01 eV. No negative state was found to be stable in the gap.", "Counting from the valence-band top, the study from r²SCAN+rVV10's energies, in the same gap, has (+4/+3) shallow, about 0.035 eV from the conduction-band bottom by a hydrogen-like model; (+3/+2) shallow, about 0.02 eV from the conduction-band bottom by a hydrogen-like model; (+2/+1) shallow, under 0.01 eV from the conduction-band bottom by a hydrogen-like model; (+1/0) shallow, under 0.01 eV from the conduction-band bottom by a hydrogen-like model.", "At a charge of +4, it has 6 S at 2.42 Å.", "Where Ti has a partly filled d or f shell, its levels are less sure, since its structures and spins are r²SCAN's, and a hybrid too can misplace such a shell. No run was made at a charge of +1 and 0, so a deeper state there isn't ruled out. No run was made at a negative charge, since the search stops where PBEsol shows no level of the defect's own for more electrons, so such a state isn't ruled out.", "The remaining notes are on the crystal's structure and ground state.", "In r²SCAN+rVV10, a gap as narrow as this crystal's is often half the real one, or less."]}, "run_times": {"this_property": ["Our DFT code, r²SCAN single point, 2 runs (3 atoms): 4 s (196 k-points) and 5 s (847 k-points) on 4 vCPUs (AMD EPYC).", "Our DFT code, r²SCAN single point with band energies, 4 runs (3 atoms): from 4 s (450 k-points, bands at 6 k-points) to 6 s (450 k-points, bands at 232 k-points) on 4 vCPUs (AMD EPYC), summing to 20 s.", "Our DFT code, HSE06 single point with band energies (3 atoms, 288 k-points, bands at 3 k-points): 19 s on 16 vCPUs (AMD EPYC).", "Our DFT code, HSE06 single point (3 atoms, 288 k-points): 8 s on 16 vCPUs (AMD EPYC).", "Our DFT code, r²SCAN DFPT Γ-point phonons, permittivity and Born charges with their ground state (3 atoms, 847 k-points, 1,372-point k-mesh for the density and further k-points of its own for the field's response): 27 s on 16 vCPUs (AMD EPYC).", "pydefect, finite-size charge corrections, 15 runs: 2 to 4 s each on 4 vCPUs (AMD EPYC), summing to 46 s.", "Its runs, timed or not, include those on the perfect crystal, and the semilocal search for the defect's structures."]}}